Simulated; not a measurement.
{"reaction": "InPh3 → InPh2 + Ph", "what": "Loss of Ph from triphenylindium as a radical, in the gas", "ligands": {"Ph": "phenyl"}, "about": "Each species is calculated as one uncharged molecule in vacuum, in its lowest form found, whatever its form in a real solid, liquid or vapour. Molecules are chosen to fill series, and some have never been made.", "series": ["Loss of Ph from MPh3 as a radical, in the gas", "Loss of X from InX3 as a radical, in the gas", "Loss of Ph from InPhZ2 as a radical, in the gas"], "method": {"program": "The DFT code, in Gaussian basis sets, with all electrons and scalar relativity (X2C).", "structures": "Shapes, conformers and spins were searched with the learned potential OrbMol-v2. The lowest few of each spin were then relaxed in PBE0-D3(BJ), which also gave the harmonic vibrations. That used x2c-TZVPPall on C and H, and the energies' basis on other atoms.", "energies": "Single points on those structures, each with a search for lower electronic states, in x2c-TZVPPall (quadruple zeta from K on) with added diffuse functions, and with no counterpoise correction. Open shells are unrestricted, and so is a singlet where that lowers it. Each species has the spin that is lowest in ωB97M-V, which is the main method. ωB97M(2) is a double hybrid.", "CCSD(T)": "On restricted Hartree–Fock orbitals, in x2c-TZVPPall, plus MP2's change on going to x2c-QZVPPall with added diffuse functions. Hf to Hg instead have cc-pwCVTZ-PP and cc-pwCVQZ-PP, with core potentials. The valence is correlated, with any shells just under it, and the rest is frozen. It isn't extrapolated to a complete basis.", "thermal_terms": "An ideal gas at 1 bar, of rigid rotors with PBE0-D3(BJ)'s unscaled harmonic vibrations. The entropy of modes under about 100 cm⁻¹ is damped by Grimme's formula. Only one conformer counts, so entropies and free energies of floppy molecules are rough. All the methods share these terms, and the spin–orbit shift.", "charges_and_bond_orders": "Intrinsic charges and spin populations come from the DFT code's own form of intrinsic atomic orbitals, and bond orders are Wiberg–Mayer indices in similar orbitals.", "spin_orbit_coupling": "Its shift is that of self-consistent two-component PBE0, in a triple-zeta basis with spin–orbit core potentials on heavy atoms. A light degenerate radical has its first-order lowering instead, and a free F, Cl or Br atom has its hydride's shift plus that lowering (an atom's from the DFT code's built-in PBE atom)."}, "check_against_measurements": "This reaction counts as unchecked, as the check had too few cases like it. On 36 measured main-group bond enthalpies (nearly all to H, halogens or alkyls, and none of them to Ga or In), ωB97M-V is off by a mean of 10 kJ/mol (3.1%), and passes the marks that were set beforehand.", "check_of_the_search": "Of 139 random reactions that were searched again, with 2.5 times the effort and other random starts, 0 of 263 species and 2 of 32 saddles came out over 4 kJ/mol lower. The largest fall in a barrier was 41 kJ/mol (13%). The reaction enthalpies moved by a mean of 0.1 kJ/mol (0.04%). That leaves out 1 whose repeat hadn't ended.", "products_less_reactants": {"enthalpy_at_298_K_kJ_per_mol": {"ωB97M-V": 319.5, "PBE0-D3(BJ)": 302.0, "r²SCAN-D4": 280.9, "ωB97M(2)": 322.7, "CCSD(T)": 318.4}, "agreement": "The 5 values agree on its sign. They span 42 kJ/mol, or 13% of ωB97M-V's.", "its_parts_kJ_per_mol": {"ωB97M-V electronic energy": 328.8, "spin–orbit shift": 0.0, "PBE0-D3(BJ) zero-point energy": -8.6, "heating to 298 K": -0.6}, "PBE0-D3(BJ)_entropy_at_298_K_J_per_mol_K": 201, "ωB97M-V_Gibbs_energy_at_1_bar_kJ_per_mol": {"298 K": 259, "500 K": 216, "700 K": 173}, "D3(BJ)_dispersion's_part_of_PBE0's_value_kJ_per_mol": 14.5}, "the_broken_bond_in_PBE0-D3(BJ)": {"ligand": "Ph", "distances_Å": {"In–C": 2.144}, "bond_order": 0.84, "relaxed_force_constant_N_per_m": 201, "ligand's_intrinsic_charge_e": -0.29, "ligand's_Bader_charge_e": -0.42, "electronic_energy_to_part_the_unrelaxed_fragments_kJ_per_mol": 327, "their_relaxation_afterwards_kJ_per_mol": {"the rest": -2, "the ligand": -14}}, "ceilings_on_the_rate": {"method": "A rough ceiling, as no path was searched: the equilibrium constant, times the rate at which the two products would rejoin if every collision of hard spheres 5 Å across did so, and at most kT/h. A barrier to rejoining, a change of spin or the need to line up makes the real rate lower, perhaps by powers of ten. It's the forward rate alone, in the high-pressure limit, so a small molecule at a reactor's pressure can be far slower, and a surface far faster. The rates aren't checked against measurements, and an error of 10 kJ/mol changes one 8-fold at 300 °C. The methods share their entropies, whose error can be tenfold too, and isn't in the spread.", "200 °C": {"log10_of_the_rate_per_s": {"ωB97M-V": -14.8, "PBE0-D3(BJ)": -12.9, "r²SCAN-D4": -10.5, "ωB97M(2)": -15.2, "CCSD(T)": -14.7}, "spread_across_methods_in_powers_of_ten": 4.6, "in_ωB97M-V": {"set_by": "the products' parting", "ΔH_kJ_per_mol": 318, "log10_of_the_prefactor_of_exp(−ΔH/RT)_per_s": 20.2}}, "300 °C": {"log10_of_the_rate_per_s": {"ωB97M-V": -8.6, "PBE0-D3(BJ)": -7.0, "r²SCAN-D4": -5.1, "ωB97M(2)": -8.9, "CCSD(T)": -8.5}, "spread_across_methods_in_powers_of_ten": 3.8, "in_ωB97M-V": {"set_by": "the products' parting", "ΔH_kJ_per_mol": 316, "log10_of_the_prefactor_of_exp(−ΔH/RT)_per_s": 20.2}}, "400 °C": {"log10_of_the_rate_per_s": {"ωB97M-V": -4.3, "PBE0-D3(BJ)": -2.9, "r²SCAN-D4": -1.3, "ωB97M(2)": -4.5, "CCSD(T)": -4.2}, "spread_across_methods_in_powers_of_ten": 3.2, "in_ωB97M-V": {"set_by": "the products' parting", "ΔH_kJ_per_mol": 315, "log10_of_the_prefactor_of_exp(−ΔH/RT)_per_s": 20.2}}}, "species": [{"species": "InPh3", "name": "triphenylindium", "formula": "C18H15In", "spin": "singlet", "starts_relaxed": {"by the learned potential": 32, "by DFT, until clearly higher": 1}, "in_PBE0-D3(BJ)": {"bonds_to_the_centre": [{"ligand": "Ph", "count": 3, "distances_Å": {"In–C": 2.144}, "bond_order": 0.84, "relaxed_force_constant_N_per_m": 201, "ligand's_intrinsic_charge_e": -0.29}], "angles_degrees": {"C–In–C": [120]}, "centre's_charge_e": {"intrinsic": 0.88, "Bader": 1.27}, "dipole_moment_D": 0.0, "highest_filled_level_eV": -7.14, "orbital_gap_eV": 5.53, "zero_point_energy_kJ_per_mol": 711.4, "entropy_at_298_K_J_per_mol_K": 553, "strongest_harmonic_infrared_bands_[cm⁻¹,km/mol]": [[263, 94], [723, 122], [1104, 73], [3194, 82], [3208, 84]], "atoms_Å": "In 0.000 0.000 0.000; C 1.315 0.506 -2.768; C 1.530 1.126 -3.991; C 0.753 2.214 -4.363; C -0.235 2.679 -3.508; C -0.442 2.058 -2.284; C 0.327 0.959 -1.889; H 1.934 -0.344 -2.499; H 2.304 0.760 -4.655; H 0.918 2.698 -5.318; H -0.845 3.527 -3.795; H -1.220 2.440 -1.631; C -1.598 0.383 2.635; C -2.230 1.069 3.663; C -2.240 2.456 3.667; C -1.620 3.152 2.641; C -0.995 2.461 1.612; C -0.970 1.064 1.588; H -1.602 -0.702 2.654; H -2.714 0.521 4.463; H -2.730 2.994 4.470; H -1.625 4.236 2.640; H -0.518 3.027 0.819; C 0.851 -2.883 -0.781; C 1.264 -4.194 -0.590; C 1.484 -4.671 0.693; C 1.286 -3.835 1.782; C 0.867 -2.526 1.585; C 0.643 -2.023 0.300; H 0.687 -2.531 -1.795; H 1.417 -4.844 -1.444; H 1.809 -5.693 0.845; H 1.457 -4.203 2.787; H 0.718 -1.891 2.452"}}, {"species": "InPh2", "name": "diphenylindium", "formula": "C12H10In", "spin": "doublet", "⟨S²⟩_in_ωB97M-V": 0.754, "starts_relaxed": {"by the learned potential": 32, "by DFT, until clearly higher": 1}, "in_PBE0-D3(BJ)": {"bonds_to_the_centre": [{"ligand": "Ph", "count": 2, "distances_Å": {"In–C": 2.184}, "bond_order": 0.84, "relaxed_force_constant_N_per_m": 166, "ligand's_intrinsic_charge_e": -0.28}], "angles_degrees": {"C–In–C": [115]}, "centre's_charge_e": {"intrinsic": 0.56, "Bader": 0.81}, "centre's_intrinsic_spin_population": 0.73, "dipole_moment_D": 0.31, "highest_filled_level_eV": -5.23, "orbital_gap_eV": 2.69, "zero_point_energy_kJ_per_mol": 472.2, "entropy_at_298_K_J_per_mol_K": 467, "strongest_harmonic_infrared_bands_[cm⁻¹,km/mol]": [[244, 34], [720, 74], [742, 69], [3193, 58], [3207, 61]], "atoms_Å": "In 0.000 0.000 0.000; C 2.627 1.209 1.282; C 3.465 2.203 1.768; C 3.044 3.524 1.775; C 1.784 3.849 1.294; C 0.952 2.853 0.801; C 1.361 1.517 0.785; H 2.972 0.180 1.296; H 4.448 1.945 2.146; H 3.695 4.300 2.158; H 1.449 4.880 1.300; H -0.029 3.131 0.426; C -2.706 0.069 -1.641; C -3.633 0.568 -2.546; C -3.361 1.735 -3.245; C -2.163 2.401 -3.037; C -1.242 1.903 -2.125; C -1.500 0.731 -1.411; H -2.933 -0.851 -1.112; H -4.567 0.044 -2.709; H -4.082 2.124 -3.955; H -1.945 3.312 -3.583; H -0.311 2.443 -1.976"}}, {"species": "Ph", "name": "phenyl radical", "formula": "C6H5", "smiles": "[c]1ccccc1", "spin": "doublet", "⟨S²⟩_in_ωB97M-V": 0.759}], "run_times": ["search over shapes, conformers and spins, with the learned potential OrbMol-v2, 3 runs (11 to 34 atoms): 17 to 333 s each on 4 vCPUs (AMD EPYC).", "PBE0-D3(BJ) relaxations and vibrations, in the DFT code, 2 runs (23 to 34 atoms): 336 to 642 s each on 16 vCPUs (AMD EPYC).", "single points in four functionals, with PBE0's charges and bond orders, in the DFT code, 2 runs (23 to 34 atoms): 119 to 275 s each on 16 vCPUs (AMD EPYC).", "PBE0-D3(BJ) relaxations and vibrations, in the DFT code (11 atoms): 28 s on 4 vCPUs (AMD EPYC).", "single points in four functionals, with PBE0's charges and bond orders, in the DFT code (11 atoms): 41 s on 4 vCPUs (AMD EPYC).", "PBE0 single points without and with spin–orbit coupling, in the DFT code (34 atoms): 31 s on 16 vCPUs (AMD EPYC).", "CCSD(T) in a triple-zeta basis, and MP2 in a quadruple-zeta one, in the DFT code, 2 runs (23 to 34 atoms): 96 to 136 s each on one H200.", "PBE0 single points without and with spin–orbit coupling, in the DFT code (23 atoms): 192 s on 8 vCPUs (AMD EPYC).", "PBE0 single points without and with spin–orbit coupling, in the DFT code (11 atoms): 17 s on 4 vCPUs (AMD EPYC).", "CCSD(T) in a triple-zeta basis, and MP2 in a quadruple-zeta one, in the DFT code (11 atoms): 76 s on 16 vCPUs (AMD EPYC).", "PBE0-D3(BJ) single points of the two unrelaxed fragments, in the DFT code (23 atoms): 14 s on 16 vCPUs (AMD EPYC)."]}